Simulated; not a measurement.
{"formula": "MgVP4O12", "space_group": "C2/c", "property": "refractive index and optical absorption", "method": {"name": "r²SCAN+U by independent particles, moved to HSE06's gap, without excitons, local fields, phonons or spin–orbit coupling", "program": "dft", "known_error": "We have no test on magnets, and in our tests on 54 other crystals with direct gaps over 1.2 eV, it missed the refractive index measured below the gap by 3% on average."}, "notes": ["In a magnet one shift for all transitions is crude, and those within an ion's own shell, which colour many such crystals, are missing.", "The onsets share the error of HSE06's gap. In our tests on seven magnetic oxides of Ti or V, HSE06's gap was 0.9 to 2.2 eV wider than the measured one.", "The remaining notes are on the crystal's structure and ground state.", "In our tests on oxides, the gap in r²SCAN with a U missed measured ones by 0.5 eV on average, and was about as often too wide as too narrow.", "r²SCAN+U can choose the wrong magnetic order, or give one to a crystal that really has none."], "caution": "Some of these results are doubtful; see the notes after them.", "values": {"refractive_index_at_long_wavelengths": 1.61, "electronic_permittivity": 2.6, "refractive_index_at_589_nm": 1.62, "refractive_index_at_589_nm_by_polarisation": {"nearly perpendicular to the bc plane": 1.61, "along b": 1.62, "at 7° from c": 1.64}, "birefringence_at_long_wavelengths": 0.031, "birefringence_at_589_nm": 0.033, "abbe_number": 73, "onset_of_direct_absorption_at_1_per_μm_eV": 4.77, "onset_above_band_gap_eV": 0.88, "onset_of_direct_absorption_at_10_per_μm_eV": 8.67, "direct_absorption_at_589_nm_per_μm": 0, "efficiency_of_an_ideal_solar_cell_0.5_μm_thick_by_direct_absorption_percent": 0.0}, "structure": {"cell": {"a": 11.82, "b": 8.289, "c": 10.165, "beta": 119.17}, "sites": [["Mg", "4e", 0, 0.5489, 0.25], ["V", "4c", 0.25, 0.25, 0], ["P", "8f", 0.01, 0.2397, 0.479], ["P", "8f", 0.1967, 0.0105, 0.6933], ["O", "8f", 0.0279, 0.379, 0.4021], ["O", "8f", 0.0443, 0.2641, 0.9152], ["O", "8f", 0.0757, 0.1067, 0.1439], ["O", "8f", 0.1454, 0.1483, 0.5671], ["O", "8f", 0.1995, 0.423, 0.8236], ["O", "8f", 0.2309, 0.0759, 0.8424]], "relaxed_in": "r²SCAN+U (U = 1 eV on V)", "starting_structure": "a calculated one from the Materials Project"}, "ground_state": {"method": "r²SCAN+U", "program": "dft", "energy_above_hull_meV_per_atom": 8, "magnetic_order": "ferromagnetic", "kind_of_order_is_decided_in_this_method": false}, "notes_on_the_results": {"notes": ["Every transition is moved up by 0.98 eV, which makes the least direct gap 3.89 eV, as in HSE06. That is also its band gap.", "The transition across r²SCAN+U's least direct gap, at Γ, is forbidden or nearly so: its Kane energy 2|p|²/m is under 0.01 eV. No transition at that point up to 3.0 eV higher has a mean Kane energy of 1 eV.", "Direct absorption that is under 1 per μm, but can still matter in a thick piece, begins at the least direct gap of 3.89 eV.", "Some polarisation reaches 1 per μm at 4.74 eV, but from 5.32 to 6.11 eV none does, and only at 6.52 eV do they all. The first polarisation lies at 4° from c and the last at 14° from a, 78° apart. In between, the strongest absorption falls back to 0.33 per μm, at 5.73 eV.", "A weaker band lies below the main absorption, and the onset at 1 per μm may be either's.", "The remaining notes are on the crystal's structure and ground state.", "The magnetic order is undecided, since the lowest states are too close to rank with confidence."]}, "run_times": {"this_property": ["HSE06 single point with band energies (36 atoms, 18 k-points, bands at 5 k-points, spin-polarised): 86 s on 16 vCPUs (AMD EPYC).", "r²SCAN+U single point with independent-particle optics, 2 runs (36 atoms, 120 k-points, spin-polarised): 82 s (1 k-point for the optics, 64 empty bands) and 27 min (108 empty bands) on 16 vCPUs (AMD EPYC).", "Together these used 7.9 vCPU-hours."]}}